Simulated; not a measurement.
{"formula": "BaLaMg2Rh", "space_group": "P4/mmm", "property": "plasma frequency and Fermi velocity", "method": {"name": "r²SCAN", "program": "The DFT code and BoltzTraP2 26.3.1", "known_error": "In our tests on 28 metals, its plasma frequencies missed the measured ones by 13% in the median and were mostly too high, most of all in the magnets Fe and FeSn, at 1.7 and 2.6 times the measured."}, "notes": ["BoltzTraP2 interpolated the bands from 322 irreducible k-points. The sums over the Fermi surface are at 300 K, without spin–orbit coupling. The plasma frequency is Drude's, unscreened. All electrons are taken to have one mean free path λ, which isn't calculated. Correlations that make electrons heavier are left out."], "values": {"plasma_frequency_eV": 3.82, "rms_fermi_velocity_1e5_m_per_s": 5.28, "resistivity_times_mean_free_path_1e-16_ohm_m2": 18.1, "lowest_plasma_frequency_eV": 3.65, "highest_plasma_frequency_eV": 4.13, "resistivity_times_mean_free_path_along_best_axis_1e-16_ohm_m2": 15.4, "resistivity_times_mean_free_path_along_worst_axis_1e-16_ohm_m2": 19.9}, "structure": {"cell": {"a": 5.383, "c": 5.258}, "sites": [["Ba", "1a", 0, 0, 0], ["La", "1c", 0.5, 0.5, 0], ["Mg", "2e", 0, 0.5, 0.5], ["Rh", "1d", 0.5, 0.5, 0.5]], "relaxed_in": "r²SCAN", "starting_structure": "a calculated one from the Alexandria database"}, "ground_state": {"method": "r²SCAN", "program": "dft", "energy_above_hull_meV_per_atom": 41, "magnetic_order": "none"}, "notes_on_the_results": {"notes": ["The plasma frequency is 3.65 eV in the ab plane and 4.13 along c, with a root mean square of 3.82. On their own k-mesh, these sums have 0.61 states per eV and atom at the Fermi level.", "The resistivity times λ is 19.9 × 10⁻¹⁶ Ω m² in the ab plane and 15.4 along c, with a harmonic mean of 18.1."]}, "run_times": {"this_property": ["r²SCAN single point with band energies, 2 runs (5 atoms, 288 k-points): 10 s (bands at 58 k-points) and 22 s (bands at 135 k-points) on 4 vCPUs.", "r²SCAN single point with band energies, 3 runs (5 atoms, 288 k-points): from 8 s (bands at 322 k-points) to 16 s (bands at 320 k-points) on 16 vCPUs, summing to 34 s.", "BoltzTraP2, band interpolation and Boltzmann transport, 3 runs (5 atoms, 4 bands): from 5 s (58 irreducible k-points) to 6 s (322 irreducible k-points) on 4 vCPUs (AMD EPYC), summing to 16 s.", "Together these used 12 vCPU-minutes."]}}